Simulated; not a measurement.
{"material": "amorphous MgAl₂O₄", "defect": "interstitial Ag", "method": "These results are calculated by density functional theory, in the hybrid HSE06 unless a key names another functional. The film is modelled by 6 periodic cells, with no surface, which were chosen from 8 for a low energy and a wide gap. First the learned potential PET-MAD-S 1.6 quenched them from the melt at about 60 K/ps, with springs to keep hot anions from pairing. r²SCAN then aged each by keeping whichever of over 100 local disturbances lowered it, and r²SCAN+rVV10 relaxed it to zero stress. Plain r²SCAN then relaxed its atoms once more. Each site is a random hollow of a cell. The film only relaxes about the defect, and isn't melted or annealed with it, so an impurity that was there during growth may be bonded otherwise. The search can move the defect by a bond or more, and to another place at each charge. Our plane-wave PAW DFT code relaxed each charge at fixed volume and spin, first in r²SCAN (500 eV) from distorted starts and from the neighbouring charges' structures, and then in HSE06 (450 eV) from the best of those, and at some sites also from the bond that two holes make in the cell with nothing added, at the k-point (¼, ¼, ¼), with Γ too for the band edges. Spin–orbit coupling and zero-point motion are left out. Charged cells have Kumagai and Oba's correction, and vertical levels that of Gake et al., both in our own code, with the film's dielectric constants from perturbation theory in r²SCAN, at Γ in one to three of its cells. A carrier that is trapped away from the defect gets a point charge of its own, even in a neutral cell. Where such a neutral has one pair and no spin, the defect's point charge is shifted by the dipole of the ions' moves. With a distant carrier the correction is rough, and can be off by more than the error stated below.", "known_error": "In our tests, mostly on vacancies, H and main-group guests in oxides and nitrides, a site's thermodynamic level in HSE06 moved by 0.05 eV in VASP at the same structures (root mean square), by 0.2 in a cell four times as large, and by 0.2 with 60% more starts, which moved a mean of six sites by 0.1. Most hardly moved, and a few by 1 eV or more. Those starts moved HSE06's vertical levels by 0.4 eV, and formation energies in both HSE06 and r²SCAN by 0.2, apart from two sites in Si₃N₄. Where we compared them, HSE06's gaps of such cells lay from about 1.5 eV under measured ones (SiO₂ and AlN) to about 1 over (Nb₂O₅), so whether a level near an edge is in a real film's gap isn't settled.", "check_against_measurements": "In HSE06, eleven vertical levels in amorphous oxides were 0.9 eV from measured absorption, photoemission and detrapping energies (root mean square), which misses our bar of 0.6, though an absorption also has the attraction that these leave out. The error in a change was 1.2 eV, against 2.1 for predicting none. HSE06's thermodynamic levels in two silicate glasses failed against redox potentials in melts: under 80% of pairs were in order, and changes were worse than predicting none. A melt compensates each charge and these cells don't, and the errors follow the defect's charge, by about 1 eV for each unit.", "definitions": "A level is the Fermi level at which two relaxed charges are equal in energy, whatever barrier lies between them. A vertical level keeps the atoms of its first charge, and has no attraction between electron and hole. Each method's edges are its own highest filled and lowest empty levels of the same cell with nothing added. They can be tail states, and they and the film's own traps can lie on the miscoordinated atoms that a fast quench leaves. U is the level at which a charge gains an electron less that at which it loses one. It is given only at sites where every carrier is on or beside the defect, and the spin on the Ag changes in both steps with no bond between anions made or broken, so its mean needn't be the difference of the mean levels. A carrier counts as spread if under about half of it lies in a sphere of 15 atoms' volume. So small a cell can't hold a shallow, hydrogen-like state. A state with no unpaired electron is spin-restricted. Each method has its own state of each charge, which is the lowest that it found before any correction, except that one with a spread carrier has to be 0.7 eV lower to count, and one with a carrier trapped elsewhere 0.5 eV. Charges that weren't tried can be lower, as the film itself can trap further carriers. A bond is any contact within 0.45 Å of the covalent radii's sum that no third atom bridges at over 80°. But two cations, or two anions, that have two N or O neighbours in common count as bonded only if they share a filled orbital near the gap. Formation energies have the Fermi level at the method's own valence edge, and exchange atoms with fcc Ag. They leave out what the glass itself gained, where undoing the defect shows a gain. If the Ag held all the change, its formal valence would be the charge. An atom's spin or share is that in its Voronoi cell. Where a state lists contacts between the film's cations, two that have an N or O neighbour in common appear only if they share a filled orbital near the gap. A real bond can be missing from that list.", "charges_tried": ["+3", "+2", "+1", "0", "−1"], "site": "5 of 6", "place_angstrom": [9.09, 8.51, 7.67], "the_host_cells_atoms_by_number_of_bonds_in_r2scan": {"Al": {"4": 20, "5": 8, "6": 2}, "Mg": {"4": 2, "5": 10, "6": 3}, "O": {"2": 1, "3": 31, "4": 27, "5": 1}}, "structure_before_relaxing_made_from_the_r2scan_host": {"lattice_angstrom": [[10.273, 0.013, -0.194], [0.013, 10.474, -0.125], [-0.193, -0.126, 10.671]], "positions_angstrom": {"Al1": [0.0, 4.63, 5.77], "Al2": [-0.74, 8.29, 9.81], "Al3": [2.14, 2.19, 1.51], "Al4": [6.26, 0.18, 3.02], "Al5": [10.37, 5.87, 7.88], "Al6": [6.32, 7.61, 3.11], "Al7": [8.72, 0.2, 7.76], "Al8": [4.37, 4.16, 2.86], "Al9": [6.76, 8.3, 8.39], "Al10": [1.55, 3.83, 8.98], "Al11": [5.76, 2.62, 5.35], "Al12": [2.84, 1.79, 7.32], "Al13": [0.47, 4.34, 3.22], "Al14": [10.03, 9.59, 5.13], "Al15": [5.67, 7.75, 0.19], "Al16": [7.42, 4.69, 3.81], "Al17": [0.39, 2.0, 6.72], "Al18": [4.22, 7.07, 7.0], "Al19": [1.99, 5.23, 0.73], "Al20": [8.89, 7.08, 4.88], "Al21": [1.87, 9.85, 3.3], "Al22": [3.37, 7.09, 2.07], "Al23": [8.21, 9.26, 1.19], "Al24": [4.04, 2.25, 9.88], "Al25": [7.39, 5.6, 9.56], "Al26": [3.21, 9.49, 5.88], "Al27": [6.65, 3.67, 0.79], "Al28": [2.37, 7.4, 9.91], "Al29": [8.36, 1.2, 10.35], "Al30": [5.61, 0.79, 7.33], "Mg31": [6.28, 5.41, 6.61], "Mg32": [3.41, 10.07, 0.82], "Mg33": [1.05, 0.64, 9.88], "Mg34": [7.96, 3.09, 7.39], "Mg35": [3.9, 9.6, 8.66], "Mg36": [5.98, 0.21, 10.63], "Mg37": [9.9, 3.89, 0.16], "Mg38": [1.71, 7.2, 4.77], "Mg39": [6.58, 9.02, 5.76], "Mg40": [1.33, 8.95, 7.93], "Mg41": [2.93, 4.34, 5.94], "Mg42": [3.59, 1.8, 4.21], "Mg43": [4.37, 4.91, 9.1], "Mg44": [9.98, 1.05, 2.37], "Mg45": [0.39, 7.25, 2.09], "O46": [5.7, 1.5, 4.0], "O47": [10.15, 7.26, 3.76], "O48": [1.33, 4.84, 7.26], "O49": [9.46, 6.09, 6.3], "O50": [1.82, 7.02, 0.8], "O51": [4.99, 0.96, 9.04], "O52": [2.54, 5.44, 9.72], "O53": [7.84, 9.97, 10.31], "O54": [6.24, 9.16, 3.88], "O55": [4.87, 9.74, 6.64], "O56": [8.09, 7.31, 9.12], "O57": [8.47, 1.66, 8.68], "O58": [9.7, 8.46, 0.71], "O59": [0.56, 7.33, 8.94], "O60": [0.38, 5.21, 1.72], "O61": [7.21, 9.8, 7.57], "O62": [4.3, 3.75, 4.61], "O63": [-0.16, 4.63, 9.3], "O64": [9.19, 4.47, 3.9], "O65": [2.23, 8.13, 3.03], "O66": [3.18, 5.26, 2.06], "O67": [3.04, 1.4, 0.02], "O68": [9.75, 0.51, 6.35], "O69": [9.53, 3.25, 6.27], "O70": [-0.35, 9.75, 8.82], "O71": [7.2, 2.04, 0.5], "O72": [3.58, 2.65, 2.39], "O73": [1.2, 8.77, 5.97], "O74": [5.58, 8.85, 9.58], "O75": [4.86, 6.79, 2.92], "O76": [3.26, 3.12, 8.54], "O77": [2.59, 0.02, 7.49], "O78": [5.27, 10.39, 1.46], "O79": [1.7, 3.54, 0.2], "O80": [7.38, 6.5, 4.08], "O81": [0.81, 2.7, 2.74], "O82": [6.86, 1.73, 6.55], "O83": [6.26, 4.2, 2.49], "O84": [1.39, 5.01, 4.65], "O85": [1.92, 0.38, 2.01], "O86": [6.06, 7.38, 7.02], "O87": [0.24, 10.21, 3.8], "O88": [3.47, 7.71, 5.59], "O89": [10.11, 1.62, 0.37], "O90": [4.01, 7.94, 0.6], "O91": [4.95, 3.56, 10.54], "O92": [1.08, 2.06, 8.36], "O93": [7.18, 4.68, 8.12], "O94": [6.96, 7.98, 1.43], "O95": [2.16, 9.3, 9.86], "O96": [4.42, 1.91, 6.47], "O97": [6.82, 4.07, 5.32], "O98": [4.34, 5.33, 7.08], "O99": [3.04, -0.04, 4.55], "O100": [5.75, 6.18, 9.93], "O101": [3.27, 7.72, 8.31], "O102": [1.92, 2.39, 5.91], "O103": [8.03, 0.1, 2.45], "O104": [8.56, 8.67, 5.49], "O105": [8.01, 4.65, 0.22], "Ag106": [9.09, 8.51, 7.67]}}, "gap_in_hse06_ev": 5.15, "gap_in_r2scan_ev": 4.05, "levels": [{"charges": "+3/+2", "above_valence_edge_in_hse06_ev": 0.97, "below_conduction_edge_in_hse06_ev": 4.18, "above_valence_edge_in_r2scan_ev": -0.71, "notes_on_hse06": ["Here a carrier lies mainly on the film's atoms beyond the defect's first neighbours at charge +3, in a trap that the film has anyway or that the defect made."]}, {"charges": "+2/+1", "above_valence_edge_in_hse06_ev": 0.25, "below_conduction_edge_in_hse06_ev": 4.9, "above_valence_edge_in_r2scan_ev": -0.31}, {"charges": "+1/0", "above_valence_edge_in_hse06_ev": 4.56, "below_conduction_edge_in_hse06_ev": 0.59, "above_valence_edge_in_r2scan_ev": 3.62}, {"charges": "0/−1", "above_valence_edge_in_hse06_ev": 3.91, "below_conduction_edge_in_hse06_ev": 1.24, "above_valence_edge_in_r2scan_ev": 3.06}, {"charges": "+3/+1", "above_valence_edge_in_hse06_ev": 0.61, "below_conduction_edge_in_hse06_ev": 4.54, "above_valence_edge_in_r2scan_ev": -0.51, "notes_on_hse06": ["Here a carrier lies mainly on the film's atoms beyond the defect's first neighbours at charge +3, in a trap that the film has anyway or that the defect made."]}, {"charges": "+1/−1", "above_valence_edge_in_hse06_ev": 4.23, "below_conduction_edge_in_hse06_ev": 0.91, "above_valence_edge_in_r2scan_ev": 3.34}], "vertical_levels": [{"from_charge": "+2", "to_charge": "+1", "above_valence_edge_in_hse06_ev": 1.7, "below_conduction_edge_in_hse06_ev": 3.44}, {"from_charge": "0", "to_charge": "+1", "above_valence_edge_in_hse06_ev": 2.65, "below_conduction_edge_in_hse06_ev": 2.5}, {"from_charge": "0", "to_charge": "−1", "above_valence_edge_in_hse06_ev": 5.29, "below_conduction_edge_in_hse06_ev": -0.15, "notes_on_hse06": ["Here it lies within the conduction band."]}, {"from_charge": "−1", "to_charge": "0", "above_valence_edge_in_hse06_ev": 2.38, "below_conduction_edge_in_hse06_ev": 2.77}], "u_by_charge_in_hse06_ev": {"+1": 4.3, "0": -0.65}, "states_in_hse06": [{"charge": "+3", "unpaired_electrons": 0, "carriers": "some trapped elsewhere in the film", "lowest_of_the_charges_tried_at_fermi_levels": "below 0.61 eV", "formation_energy_in_r2scan_ev": 1.78, "correction_included_in_hse06_ev": 2.12, "bonds_of_the_added_Ag": "O at 2.18, O at 2.38, O at 2.44, O at 2.53, O at 2.54 Å", "new_bonds_between_anions": ["O62–O72 at 1.49 Å"], "trapped_pairs": [{"what": "two holes, in a new bond", "mainly_on": [{"atom": "O62", "from_the_added_atom_angstrom": 6.6, "bonds": "O at 1.49, Al at 1.86, Mg at 2.05, Al at 2.29 Å"}, {"atom": "O72", "from_the_added_atom_angstrom": 7.2, "bonds": "O at 1.49, Al at 1.87, Mg at 1.93 Å"}]}], "other_minima": [{"uncorrected_energy_over_this_in_hse06_ev": 0.63, "unpaired_electrons": 2}, {"uncorrected_energy_over_this_in_hse06_ev": 0.9, "unpaired_electrons": 0, "carriers": "on or beside the defect"}], "unpaired_electrons_tried_in_either_method": [0, 2], "starts": {"HSE06": 4, "r²SCAN": 36}, "largest_force_ev_per_angstrom": 0.013, "relaxed_positions_of_atoms_that_moved_over_0.15_angstrom": {"Al1": [-0.02, 4.77, 5.96], "Al3": [1.76, 1.94, 1.38], "Al5": [11.35, 5.57, 8.54], "Al6": [6.23, 7.62, 2.98], "Al8": [4.58, 4.81, 2.9], "Al9": [6.7, 8.34, 8.26], "Al10": [1.4, 2.89, 9.59], "Al13": [0.36, 4.14, 3.2], "Al14": [9.9, 9.56, 5.04], "Al20": [8.75, 7.07, 4.44], "Al23": [8.26, 9.4, 1.3], "Al25": [7.24, 5.76, 9.43], "Al26": [3.4, 9.52, 5.94], "Al27": [6.81, 3.84, 0.77], "Al28": [2.55, 7.45, 10.07], "Al29": [8.77, 1.35, 10.37], "Mg32": [3.57, 10.12, 0.86], "Mg33": [1.23, 0.26, 9.62], "Mg36": [6.14, 0.19, 10.47], "Mg37": [9.53, 4.2, 0.32], "Mg40": [1.45, 8.64, 7.85], "Mg41": [2.75, 4.33, 5.93], "Mg42": [3.53, 1.52, 3.95], "Mg44": [9.35, 1.55, 3.05], "O46": [5.53, 1.47, 4.01], "O47": [10.18, 7.32, 3.6], "O48": [1.27, 5.32, 7.05], "O49": [8.83, 5.78, 5.61], "O53": [8.01, 10.27, 10.51], "O54": [5.97, 9.15, 3.76], "O56": [8.0, 7.43, 9.13], "O59": [0.57, 7.21, 9.13], "O62": [4.16, 3.96, 4.5], "O63": [0.23, 4.26, 9.55], "O64": [8.93, 3.78, 3.38], "O66": [3.34, 5.41, 1.86], "O71": [8.17, 2.67, 0.67], "O72": [3.51, 3.34, 3.31], "O73": [0.79, 8.54, 6.06], "O75": [4.8, 6.66, 3.13], "O76": [3.11, 3.02, 8.7], "O78": [5.37, 10.72, 1.3], "O79": [2.2, 3.46, 0.54], "O80": [7.39, 6.42, 3.57], "O81": [0.72, 2.5, 2.7], "O84": [1.14, 4.9, 4.6], "O85": [2.45, 0.56, 2.3], "O88": [3.35, 7.76, 5.73], "O89": [10.71, 1.64, -0.05], "O90": [4.14, 8.01, 0.74], "O91": [5.21, 3.41, 10.44], "O92": [1.06, 1.73, 8.28], "O94": [6.9, 8.15, 1.38], "O95": [2.3, 9.22, 9.96], "O97": [6.62, 4.09, 5.16], "O99": [2.86, -0.05, 4.75], "O100": [5.59, 6.26, 9.74], "O103": [7.93, 0.18, 2.63], "O104": [8.38, 8.65, 5.12], "O105": [7.88, 5.17, 0.25], "Ag106": [9.25, 7.31, 7.1]}}, {"charge": "+2", "unpaired_electrons": 1, "carriers": "on or beside the defect", "formation_energy_in_r2scan_ev": 1.07, "correction_included_in_hse06_ev": 1.29, "bonds_of_the_added_Ag": "O at 2.14, O at 2.22, O at 2.23, O at 2.23, O at 2.45 Å", "atoms_with_most_spin": [{"atom": "Ag106", "spin": 0.39}, {"atom": "O73", "spin": 0.32, "from_the_added_atom_angstrom": 2.1, "bonds": "Al at 1.83, Mg at 1.98, Mg at 2.09, Ag at 2.14 Å"}, {"atom": "O104", "spin": 0.15, "from_the_added_atom_angstrom": 2.2, "bonds": "Al at 1.77, Al at 1.81, Mg at 1.95, Ag at 2.23 Å"}], "other_minima": [{"uncorrected_energy_over_this_in_hse06_ev": 0.25, "unpaired_electrons": 1}, {"uncorrected_energy_over_this_in_hse06_ev": 3.08, "unpaired_electrons": 1, "carriers": "some trapped elsewhere in the film"}], "unpaired_electrons_tried_in_either_method": [1], "starts": {"HSE06": 3, "r²SCAN": 25}, "largest_force_ev_per_angstrom": 0.013, "relaxed_positions_of_atoms_that_moved_over_0.15_angstrom": {"Al1": [0.06, 4.67, 5.97], "Al2": [-0.72, 8.15, 9.92], "Al5": [11.43, 5.48, 8.49], "Al7": [8.93, 0.05, 7.84], "Al8": [4.29, 4.03, 2.86], "Al10": [1.16, 2.71, 9.54], "Al11": [5.7, 2.75, 5.29], "Al12": [2.63, 1.63, 7.34], "Al13": [0.25, 4.15, 3.14], "Al14": [9.92, 9.31, 4.95], "Al16": [7.32, 4.54, 3.5], "Al17": [0.28, 1.78, 6.53], "Al20": [8.78, 6.9, 4.48], "Al22": [3.43, 7.1, 2.21], "Al23": [8.3, 9.39, 1.28], "Al26": [3.56, 9.57, 5.78], "Al28": [2.67, 7.45, 10.1], "Al29": [8.53, 1.31, 10.25], "Al30": [5.47, 1.06, 7.33], "Mg31": [6.45, 5.44, 6.51], "Mg32": [3.62, 10.12, 0.87], "Mg33": [1.01, 0.05, 10.54], "Mg36": [6.13, 0.35, 10.58], "Mg37": [9.74, 4.07, 0.24], "Mg40": [1.51, 8.88, 8.01], "Mg41": [3.06, 4.1, 6.21], "Mg42": [3.45, 1.82, 4.34], "Mg44": [9.49, 1.47, 3.06], "O47": [10.12, 7.65, 3.72], "O48": [1.43, 5.18, 7.0], "O49": [8.95, 5.75, 5.75], "O52": [2.59, 5.57, 9.75], "O53": [8.02, 10.12, 10.41], "O55": [5.09, 9.91, 6.62], "O57": [8.46, 1.56, 8.54], "O59": [0.52, 7.12, 9.04], "O61": [7.52, 9.58, 7.54], "O63": [0.14, 4.2, 9.32], "O64": [8.81, 3.71, 3.11], "O68": [9.63, 0.28, 6.22], "O70": [-0.2, 9.6, 8.99], "O71": [7.4, 2.18, 0.4], "O72": [3.53, 2.49, 2.47], "O73": [0.76, 8.36, 6.25], "O75": [4.85, 6.91, 3.15], "O76": [2.89, 2.97, 8.6], "O77": [2.69, -0.19, 7.35], "O78": [5.4, 10.54, 1.4], "O79": [1.97, 3.53, 0.44], "O80": [7.49, 6.35, 3.48], "O81": [0.79, 2.54, 2.76], "O82": [6.69, 1.99, 6.59], "O83": [6.04, 4.11, 2.32], "O84": [0.95, 5.04, 4.49], "O85": [1.9, 0.2, 1.84], "O87": [0.27, 10.33, 3.89], "O88": [3.38, 7.81, 5.73], "O89": [10.38, 1.92, -0.09], "O90": [4.16, 7.96, 0.74], "O91": [4.96, 3.53, 10.36], "O92": [0.93, 1.56, 8.18], "O94": [7.01, 8.13, 1.4], "O95": [2.36, 9.21, 9.91], "O96": [4.21, 2.02, 6.52], "O97": [6.72, 4.17, 5.08], "O101": [3.39, 7.67, 8.4], "O102": [1.83, 2.28, 5.86], "O103": [8.03, 0.2, 2.59], "O104": [8.42, 8.39, 5.37], "O105": [7.93, 4.8, 0.18], "Ag106": [9.43, 7.44, 7.12]}}, {"charge": "+1", "unpaired_electrons": 0, "carriers": "on or beside the defect", "lowest_of_the_charges_tried_at_fermi_levels": "above 0.61 eV and below 4.23 eV", "formation_energy_in_r2scan_ev": 0.76, "correction_included_in_hse06_ev": 0.47, "bonds_of_the_added_Ag": "O at 2.18, O at 2.41, O at 2.44, O at 2.44 Å", "other_minima": [{"uncorrected_energy_over_this_in_hse06_ev": 0.13, "unpaired_electrons": 0}], "unpaired_electrons_tried_in_either_method": [0, 2], "starts": {"HSE06": 2, "r²SCAN": 18}, "largest_force_ev_per_angstrom": 0.028, "relaxed_positions_of_atoms_that_moved_over_0.15_angstrom": {"Al1": [0.03, 4.75, 5.99], "Al2": [-0.68, 8.17, 9.92], "Al5": [11.42, 5.55, 8.54], "Al7": [8.95, 0.07, 7.86], "Al10": [1.21, 2.77, 9.56], "Al11": [5.68, 2.76, 5.31], "Al12": [2.68, 1.69, 7.35], "Al13": [0.31, 4.14, 3.19], "Al14": [9.93, 9.47, 5.07], "Al16": [7.35, 4.58, 3.53], "Al17": [0.3, 1.89, 6.62], "Al19": [2.11, 5.2, 0.84], "Al20": [8.8, 6.98, 4.44], "Al23": [8.3, 9.39, 1.28], "Al26": [3.57, 9.6, 5.8], "Al28": [2.62, 7.45, 10.08], "Al29": [8.56, 1.31, 10.28], "Al30": [5.49, 1.05, 7.32], "Mg31": [6.47, 5.45, 6.5], "Mg32": [3.62, 10.09, 0.88], "Mg33": [1.05, 0.09, 10.48], "Mg36": [6.16, 0.35, 10.58], "Mg37": [9.75, 4.06, 0.28], "Mg39": [6.69, 9.12, 5.71], "Mg40": [1.51, 8.88, 7.96], "Mg42": [3.46, 1.84, 4.36], "Mg44": [9.48, 1.44, 3.05], "O48": [1.36, 5.3, 7.04], "O49": [8.89, 5.78, 5.69], "O50": [1.99, 7.01, 0.91], "O52": [2.62, 5.56, 9.76], "O53": [8.04, 10.13, 10.42], "O55": [5.13, 9.89, 6.63], "O59": [0.66, 7.19, 9.19], "O61": [7.61, 9.52, 7.48], "O63": [0.17, 4.24, 9.38], "O64": [8.86, 3.75, 3.16], "O68": [9.62, 0.42, 6.26], "O70": [-0.18, 9.63, 9.0], "O71": [7.44, 2.19, 0.44], "O72": [3.55, 2.49, 2.49], "O73": [0.82, 8.52, 6.18], "O74": [5.71, 8.95, 9.55], "O75": [4.85, 6.89, 3.14], "O76": [2.94, 2.98, 8.64], "O77": [2.74, -0.14, 7.38], "O78": [5.39, 10.59, 1.38], "O79": [2.04, 3.51, 0.45], "O80": [7.46, 6.39, 3.49], "O81": [0.78, 2.51, 2.75], "O82": [6.72, 1.99, 6.59], "O83": [6.08, 4.11, 2.33], "O84": [1.12, 4.8, 4.6], "O85": [1.91, 0.21, 1.84], "O88": [3.44, 7.85, 5.72], "O89": [10.4, 1.94, -0.09], "O90": [4.16, 7.98, 0.72], "O91": [5.0, 3.53, 10.37], "O92": [0.97, 1.6, 8.23], "O94": [6.99, 8.15, 1.39], "O95": [2.38, 9.23, 9.91], "O96": [4.25, 1.98, 6.49], "O97": [6.72, 4.17, 5.09], "O101": [3.4, 7.68, 8.39], "O103": [8.0, 0.2, 2.58], "O104": [8.43, 8.57, 5.06], "O105": [7.95, 4.81, 0.2], "Ag106": [9.35, 7.34, 7.14]}}, {"charge": "0", "unpaired_electrons": 1, "carriers": "on or beside the defect", "formation_energy_in_r2scan_ev": 4.37, "bonds_of_the_added_Ag": "O at 2.19, O at 2.50, Al at 2.66, Al at 2.71, Mg at 3.00 Å", "atoms_with_most_spin": [{"atom": "Ag106", "spin": 0.3}, {"atom": "O56", "spin": 0.12, "from_the_added_atom_angstrom": 2.6, "bonds": "Al at 1.82, Al at 1.85, Al at 1.87 Å"}], "unpaired_electrons_tried_in_either_method": [1], "starts": {"HSE06": 1, "r²SCAN": 17}, "largest_force_ev_per_angstrom": 0.013, "relaxed_positions_of_atoms_that_moved_over_0.15_angstrom": {"Al1": [0.04, 4.79, 6.0], "Al5": [11.33, 5.7, 8.5], "Al6": [6.24, 7.66, 2.99], "Al7": [8.82, 0.15, 7.9], "Al10": [1.45, 3.11, 9.35], "Al13": [0.34, 4.2, 3.21], "Al16": [7.37, 4.63, 3.56], "Al20": [8.77, 7.07, 4.45], "Al26": [3.42, 9.56, 5.79], "Al28": [2.52, 7.52, 10.06], "Mg31": [6.43, 5.48, 6.52], "Mg33": [1.03, 0.35, 10.28], "Mg37": [9.81, 3.92, 0.29], "Mg44": [9.76, 1.29, 2.56], "O47": [10.2, 7.28, 3.61], "O48": [1.36, 5.37, 7.04], "O49": [8.93, 5.84, 5.67], "O55": [4.99, 9.81, 6.54], "O56": [7.92, 7.31, 9.47], "O59": [0.68, 7.32, 9.21], "O63": [0.14, 4.33, 9.32], "O64": [8.9, 3.91, 3.17], "O69": [9.63, 3.32, 6.38], "O70": [-0.25, 9.76, 9.01], "O72": [3.68, 2.54, 2.4], "O73": [0.87, 8.6, 6.08], "O75": [4.79, 6.84, 3.1], "O76": [3.11, 3.02, 8.58], "O77": [2.65, -0.1, 7.37], "O79": [1.83, 3.47, 0.41], "O80": [7.4, 6.45, 3.57], "O81": [0.97, 2.61, 2.88], "O82": [6.82, 1.97, 6.61], "O83": [6.1, 4.17, 2.35], "O84": [1.16, 4.91, 4.62], "O85": [1.91, 0.29, 1.88], "O89": [10.04, 1.76, 0.48], "O92": [1.01, 1.69, 8.44], "O95": [2.33, 9.32, 9.88], "O97": [6.73, 4.19, 5.12], "O102": [1.87, 2.43, 6.05], "O104": [8.42, 8.67, 5.1], "Ag106": [9.13, 7.44, 7.15]}}, {"charge": "−1", "unpaired_electrons": 0, "carriers": "on or beside the defect", "lowest_of_the_charges_tried_at_fermi_levels": "above 4.23 eV", "formation_energy_in_r2scan_ev": 7.43, "correction_included_in_hse06_ev": -0.1, "bonds_of_the_added_Ag": "O at 2.19, O at 2.49, Al at 2.54, Al at 2.56, Mg at 2.92, Al at 2.98 Å", "unpaired_electrons_tried_in_either_method": [0], "starts": {"HSE06": 1, "r²SCAN": 12}, "largest_force_ev_per_angstrom": 0.038, "relaxed_positions_of_atoms_that_moved_over_0.15_angstrom": {"Al1": [0.01, 4.82, 6.02], "Al3": [2.19, 2.13, 1.66], "Al5": [11.23, 5.76, 8.52], "Al6": [6.21, 7.7, 3.0], "Al7": [8.81, 0.04, 7.91], "Al9": [6.96, 8.36, 8.34], "Al10": [1.56, 3.36, 9.32], "Al11": [5.75, 2.77, 5.36], "Al13": [0.34, 4.23, 3.23], "Al16": [7.35, 4.67, 3.58], "Al17": [0.32, 1.99, 6.85], "Al20": [8.78, 7.11, 4.42], "Al25": [7.23, 5.6, 9.65], "Al28": [2.51, 7.68, 10.07], "Mg31": [6.45, 5.49, 6.57], "Mg32": [3.57, 10.16, 0.87], "Mg33": [1.09, 0.52, 10.2], "Mg34": [8.04, 3.15, 7.57], "Mg44": [9.8, 1.25, 2.51], "O47": [10.2, 7.24, 3.55], "O48": [1.33, 5.37, 7.08], "O49": [8.96, 5.95, 5.72], "O50": [2.02, 6.95, 0.81], "O52": [2.39, 5.18, 9.66], "O54": [6.1, 9.22, 3.82], "O56": [7.82, 7.28, 9.66], "O59": [0.76, 7.4, 9.25], "O61": [7.12, 10.03, 7.47], "O63": [0.03, 4.39, 9.33], "O64": [8.9, 4.01, 3.25], "O69": [9.58, 3.36, 6.39], "O70": [-0.16, 9.88, 9.09], "O72": [3.66, 2.53, 2.48], "O73": [0.93, 8.65, 6.01], "O75": [4.78, 6.85, 3.1], "O78": [5.35, 10.54, 1.43], "O79": [1.75, 3.42, 0.42], "O80": [7.38, 6.49, 3.59], "O81": [0.94, 2.63, 2.89], "O82": [6.74, 2.08, 6.67], "O83": [6.1, 4.15, 2.38], "O84": [1.16, 4.94, 4.64], "O88": [3.36, 7.74, 5.71], "O89": [10.01, 1.76, 0.51], "O90": [4.12, 8.04, 0.68], "O92": [1.06, 1.85, 8.49], "O94": [6.89, 8.11, 1.39], "O95": [2.39, 9.43, 9.87], "O97": [6.72, 4.24, 5.14], "O100": [5.56, 6.07, 10.01], "O101": [3.35, 7.61, 8.45], "O102": [1.84, 2.46, 6.08], "O104": [8.42, 8.73, 5.02], "Ag106": [9.07, 7.61, 7.15]}}]}